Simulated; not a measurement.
{"formula": "Cu2GeS3", "space_group": "Cmc2_1", "property": "piezoelectric response", "method": {"name": "r²SCAN, from the Berry phases and stresses of strained cells, the Born charges and the vibrations at Γ, at 0 K", "program": "dft", "known_error": "In our tests of r²SCAN on three crystals like wurtzite, d₃₃ was 2 to 20% from the measured one, and a soft crystal's coefficients, or those whose electrons' and atoms' parts largely cancel, can be much further off."}, "notes": ["The coefficients are the independent ones of one domain, in Voigt's notation, with x along a and y in the plane of a and b. e is for a held strain, and d for a free crystal. Both change sign in the inverted crystal.", "The remaining notes are on the crystal's structure and ground state.", "r²SCAN puts Cu's and Ag's filled d levels too high, so such a compound's gap is typically 0.6 to 1.1 eV too narrow, and can close."], "caution": "Some of these results are doubtful; see the notes after them.", "values": {"largest_longitudinal_e_C_per_m2": 0.17, "largest_longitudinal_d_pC_per_N": 1.0, "largest_shear_d_pC_per_N": 3.7, "size_of_hydrostatic_d_pC_per_N": 1.6, "largest_longitudinal_g_mV_m_per_N": 8.9, "largest_thickness_coupling_k2_percent": 0.1, "largest_shear_thickness_coupling_k2_percent": 0.4, "largest_clamped_film_e31f_C_per_m2": 0.17, "largest_harvesting_figure_GPa": 0.27, "e_C_per_m2": {"e15": 0.0, "e24": 0.1, "e31": -0.09, "e32": -0.14, "e33": -0.17}, "d_pC_per_N": {"d15": -0.1, "d24": 3.7, "d31": 0.0, "d32": -0.8, "d33": -0.8}, "elastic_constants_GPa": {"C11": 138, "C12": 59.8, "C13": 45.0, "C22": 134, "C23": 45.8, "C33": 163, "C44": 27.8, "C55": 32.0, "C66": 35.6}}, "structure": {"cell": {"a": 11.091, "b": 6.436, "c": 6.15}, "sites": [["Cu", "8b", 0.1643, 0.1651, 0], ["Ge", "4a", 0, 0.3259, 0.476], ["S", "4a", 0, 0.333, 0.8579], ["S", "8b", 0.1668, 0.1692, 0.3702]], "relaxed_in": "r²SCAN", "starting_structure": "a calculated one from the Open Quantum Materials Database"}, "ground_state": {"method": "r²SCAN", "program": "dft", "energy_above_hull_meV_per_atom": 16, "magnetic_order": "none"}, "notes_on_the_results": {"notes": ["The longitudinal e is largest in size along c, at −0.17 C/m². Of that, −0.78 comes from the electrons with the atoms held, and +0.61 from the atoms' shifts, to which the vibration at 250 cm⁻¹ (70% S and 20% Cu, by kinetic energy) gives +0.51.", "A plate's most nearly longitudinal thickness vibration has a coupling k² of up to 0.1%, with the plate's normal along c. Along it, the static permittivity with the cell held is 14.5, and the stiffness against stretching is 163 GPa. A shear thickness vibration's k² is up to 0.4%, with the normal along b. Its motion is along (x, y, z) = (0.00, 0.00, 1.00), with an e of 0.10 C/m² in size and a stiffness at zero field of 27.8 GPa. The static permittivity along that normal is 11.8.", "In a film that its substrate holds in the plane, the transverse coefficient e₃₁,f, which is the charge on its faces for a stretch in the plane, is up to 0.17 C/m² in size, with the film's normal along (x, y, z) = (0.00, 0.86, 0.50). With that normal, e₃₁,f is −0.17 C/m² for a stretch along (x, y, z) = (0.00, −0.50, 0.86), against −0.04 for one across that. Of the −0.17, −0.68 comes from the electrons with the atoms held, and +0.51 from the atoms' shifts. The harvesting figure e₃₁,f²/ε is up to 0.27 GPa, with the normal along (x, y, z) = (0.00, 0.87, 0.48), where the film's relative permittivity is 12.4.", "In size, the largest longitudinal d is 1.0 pC/N, along (x, y, z) = (0.00, 0.86, 0.51). The largest voltage coefficient g of a plate with electrodes on its faces, which is d over the free crystal's permittivity, both along its normal, is 8.9 mV m/N, along (x, y, z) = (0.00, 0.87, 0.49). The largest shear coefficient of any cut is 3.7 pC/N in size, with the field along b, and the shear in a plane that contains the field. The hydrostatic coefficient, which is the polarisation that an equal pressure on all sides gives, is 1.6 pC/N in size. For a field along the polar axis, in whichever sense gives the larger result, the least of the three principal strain coefficients is 0.0 pC/N. That is no further from zero than its error of 0.8 pC/N, so its sign isn't settled.", "The electrons' and the atoms' parts largely cancel, so e and the figures that follow from it are rough.", "The remaining notes are on the crystal's structure and ground state.", "Another structure of this formula, one from the Materials Project in space group Cc, lies 7 meV per atom below the crystal."]}, "run_times": {"this_property": ["r²SCAN DFPT Γ-point phonons, permittivity and Born charges with their ground state (12 atoms, 180 k-points, 576-point k-mesh for the density and further k-points of its own for the field's response): 2.6 min on 16 vCPUs (AMD EPYC).", "r²SCAN single point with Berry-phase polarisation (12 atoms, 392 k-points): 87 s on 4 vCPUs (Intel Xeon).", "r²SCAN single point with Berry-phase polarisation, 6 runs (12 atoms, 392 k-points): 14 to 35 s each on 16 vCPUs, summing to 2.2 min.", "Together these used 83 vCPU-minutes."]}}